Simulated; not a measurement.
{"material": "amorphous SiO₂/largely crystalline HfO₂ with an oxide layer of 50% Po and 50% Zr", "family": "dipole layers between amorphous silica and largely crystalline hafnia", "design": {"dopant": "Zr", "codopant": "Po", "share": 50}, "added_cations_1e14_per_cm2": {"Po": 3.63, "Zr": 3.63}, "method": "Learned potentials made this structure. NEP89 quenched the two films, and PET-MAD relaxed them, and then, with every mass set to 25 u, melted the middle of the stack at 5000 K, held it at 3200 K for 4.5 ps, cooled it to 1400 K in 9 ps and then to 100 K, and relaxed it. r²SCAN at 500 eV (PAW, Γ point, dipole correction) then relaxed it for up to 12 steps, towards 0.12 eV/Å. Atoms tagged 0 stayed where the potentials put them, and those tagged 2 moved as one body. The undoped stacks' and crystalline oxides' values were calculated beforehand in the DFT code, with the same PAW files. A threshold shift is the vacuum step of a blank, which is the same stack with a layer of HfO₂, less this stack's.", "check_against_measurements": "This method missed its check: for six elements, differences between mean shifts were 0.32 V off, where 0.25 was allowed and predicting no change gives 0.44. That supports a large change's direction, and not its size. The other quantities are unchecked. No measured shift was compared for Po. No measured shift was compared for Zr.", "limits": "There is no silicon channel, gate metal or fixed charge, and the layer was put at the interface by hand. The potentials have no explicit long-range electrostatics. PET-MAD's energies favour large dipoles more than r²SCAN's do, so it probably exaggerates differences between layers. The slab's free faces can set its gap. The melt's height is fixed by an assumed volume for each oxide, which the added thickness mostly repeats.", "note": "This is one small glass. Its step scatters from glass to glass by 0.6 to 1.2 V, depending on the layer, so only the mean of many is a prediction. A state's shares are as the DFT code divides it among the atoms, and another division would give other shares.", "zero_of_the_shifts": "The blank only adds HfO₂ to HfO₂, which should shift nothing, yet its vacuum step lies 0.26 ± 0.05 V from that of the stack with no layer, for an unknown cause. So the zero of these shifts is unsure by about that much, and those from the blank were mostly more negative than the measured ones.", "threshold_shift_of_all_cells_V": {"mean": -0.656, "standard_error": 0.065, "cells": 125, "mean_from_the_stack_with_no_layer": -0.385}, "r2SCAN": {"vacuum_step_hafnia_less_silica_eV": -1.259, "slab_gap_eV": 3.522, "highest_filled_state_shares": {"O": 0.95, "Si": 0.01, "Hf": 0.04, "Po": 0.0, "Zr": 0.01}, "lowest_empty_state_shares": {"O": 0.45, "Si": 0.0, "Hf": 0.08, "Po": 0.45, "Zr": 0.01}, "threshold_shift_V": 0.712, "largest_force_left_eV_per_angstrom": 0.207, "dopants": {"Po": {"effective_coordination_number": 3.2, "oxygen_bond_angstrom": 2.03, "share_of_its_oxygens_on_Si": 0.17, "share_of_its_oxygens_on_Hf": 0.5}, "Zr": {"effective_coordination_number": 5.82, "oxygen_bond_angstrom": 2.108, "share_of_its_oxygens_on_Si": 0.2, "share_of_its_oxygens_on_Hf": 0.65}}, "Si_O_Si_bridges": 43, "oxygens_on_one_Si": 10, "O_O_bonds": 0}, "structure_from_the_learned_potentials": {"cell_angstrom": [10.5, 10.5, 29.0], "elements": "O O Si Si O O O O O Si O O O Si Si Si O O Si O Si O O Si O Si O Si O O O O O O O Si Si O Si O Si Si Si O O O Si Si O Si O O O O Si O O Si O O O O O O Si O O O O O Si O Hf O O O O Hf Hf Hf O O O O O Hf O Hf O Hf O O O O Hf Hf O O Hf O O O Hf Hf Hf O O O O Hf O O Hf O O Hf Hf O O O O O O O O Hf O Hf O O O O Hf O O O Hf Hf O Hf O O Hf O Po O O O Zr Po O O Po O Zr O O Zr O O O O Zr Po O O O O", "tags": "010111000101001111101011001110110110000000100001010000011011101101010011221212221111212121112222121211121222112221121122122111121112122122211212111111111111111111111111", "positions_angstrom": [[4.548, 9.423, 6.055], [9.862, 3.538, 9.084], [1.286, 8.733, 8.664], [0.53, 2.509, 9.563], [3.059, 2.29, 14.33], [3.52, 0.133, 9.59], [8.358, 1.677, 8.225], [8.595, 7.397, 7.518], [8.01, 4.345, 7.33], [4.294, 6.113, 10.014], [7.079, 8.586, 5.565], [0.003, 1.698, 10.873], [4.397, 6.359, 8.442], [4.321, 5.8, 6.945], [5.434, 8.123, 11.746], [2.885, 9.852, 10.852], [8.873, 8.749, 9.758], [10.384, 6.622, 15.652], [9.458, 6.138, 11.472], [0.946, 1.65, 8.207], [9.367, 7.411, 8.943], [2.76, 8.645, 7.976], [5.94, 1.331, 9.464], [3.142, 3.616, 10.83], [8.089, 6.135, 5.339], [7.242, 4.876, 5.986], [6.792, 8.976, 11.47], [4.317, 1.492, 9.47], [4.095, 8.867, 11.237], [6.336, 0.711, 5.083], [5.537, 6.774, 10.801], [4.318, 4.507, 10.158], [6.229, 2.314, 7.122], [5.19, 7.759, 13.274], [3.466, 9.114, 18.885], [0.662, 1.818, 6.596], [0.393, 9.435, 5.989], [3.767, 2.085, 8.057], [6.037, 2.273, 5.525], [2.039, 2.406, 6.02], [8.977, 3.139, 7.794], [6.831, 1.205, 8.123], [9.729, 1.196, 12.234], [0.237, 0.528, 5.69], [6.647, 10.227, 7.502], [4.456, 2.57, 5.384], [3.451, 2.866, 6.639], [8.411, 8.9, 11.325], [1.895, 8.942, 5.547], [2.122, 6.004, 12.019], [9.952, 2.892, 6.511], [6.951, 3.549, 5.013], [3.434, 4.455, 6.922], [9.718, 8.455, 5.396], [8.378, 7.651, 5.931], [3.946, 2.228, 10.882], [1.821, 3.404, 9.931], [3.227, 8.516, 6.402], [9.054, 10.258, 11.917], [2.572, 6.655, 13.393], [2.451, 0.15, 12.167], [3.613, 6.975, 6.075], [7.625, 4.744, 14.464], [2.872, 6.543, 10.677], [6.135, 9.835, 6.004], [9.003, 6.163, 9.9], [0.512, 7.299, 8.84], [8.863, 4.801, 12.088], [0.296, 9.447, 7.602], [5.799, 5.492, 6.379], [7.396, 0.131, 19.176], [1.516, 9.265, 10.171], [1.412, 0.077, 22.457], [5.247, 8.831, 21.978], [6.475, 6.997, 20.44], [0.043, 0.08, 23.93], [5.424, 7.181, 18.27], [9.249, 1.826, 23.557], [1.411, 7.077, 22.456], [9.249, 8.825, 23.56], [9.208, 9.12, 16.187], [9.389, 1.941, 18.057], [1.082, 0.097, 20.17], [9.158, 7.151, 19.712], [5.292, 7.08, 23.936], [0.644, 8.446, 16.053], [8.104, 0.076, 23.986], [5.219, 5.445, 19.743], [2.524, 1.827, 22.174], [10.178, 5.431, 19.772], [1.157, 7.192, 20.318], [6.245, 4.663, 18.003], [0.044, 7.08, 23.931], [8.103, 3.577, 23.984], [3.996, 8.825, 23.561], [6.66, 7.077, 22.462], [3.736, 5.453, 18.152], [10.496, 5.332, 21.973], [2.203, 0.139, 18.266], [7.772, 1.827, 22.174], [6.852, 1.587, 18.656], [1.506, 0.129, 16.355], [9.013, 5.283, 15.948], [1.411, 3.577, 22.456], [7.267, 8.736, 16.35], [8.103, 7.076, 23.987], [5.292, 0.079, 23.935], [7.772, 5.328, 22.173], [1.414, 2.019, 18.452], [5.153, 2.02, 19.898], [7.774, 8.826, 22.174], [5.292, 3.579, 23.936], [3.996, 5.326, 23.562], [1.717, 8.93, 14.391], [1.163, 3.614, 20.341], [3.997, 1.826, 23.563], [7.832, 3.483, 18.499], [5.34, 7.978, 15.851], [10.497, 8.831, 21.974], [5.246, 5.332, 21.979], [6.481, 3.624, 20.29], [0.043, 3.578, 23.929], [2.851, 3.578, 23.984], [7.507, 6.665, 16.299], [8.896, 10.477, 19.755], [10.464, 1.954, 19.834], [3.917, 1.203, 18.633], [6.661, 0.076, 22.463], [6.216, 10.482, 20.351], [9.154, 3.581, 20.059], [0.87, 8.738, 18.181], [2.852, 0.076, 23.985], [5.227, 8.487, 19.778], [10.496, 1.832, 21.972], [2.525, 8.827, 22.17], [5.931, 2.163, 13.677], [9.248, 5.327, 23.558], [6.66, 3.577, 22.462], [5.245, 1.832, 21.978], [2.45, 3.829, 18.609], [2.876, 3.373, 16.717], [2.851, 7.076, 23.984], [10.253, 8.73, 19.889], [2.524, 5.327, 22.172], [5.252, 1.265, 15.294], [0.554, 6.062, 11.717], [6.847, 0.001, 15.477], [9.105, 4.993, 17.957], [2.569, 7.171, 18.607], [9.471, 1.878, 15.975], [8.582, 2.208, 12.814], [1.221, 5.45, 18.458], [2.507, 4.179, 14.944], [4.212, 5.389, 15.186], [3.66, 7.947, 14.617], [6.921, 9.385, 18.255], [3.866, 6.98, 20.243], [2.06, 0.426, 14.083], [2.623, 4.39, 12.176], [4.04, 10.212, 14.616], [2.57, 7.582, 16.511], [7.879, 3.081, 16.393], [5.498, 6.055, 16.634], [7.233, 3.743, 12.816], [3.968, 3.65, 19.943], [10.424, 3.628, 15.61], [0.207, 1.093, 13.537], [8.935, 7.559, 12.107]]}, "structure_after_r2SCAN": {"cell_angstrom": [10.5, 10.5, 29.0], "elements": "O O Si Si O O O O O Si O O O Si Si Si O O Si O Si O O Si O Si O Si O O O O O O O Si Si O Si O Si Si Si O O O Si Si O Si O O O O Si O O Si O O O O O O Si O O O O O Si O Hf O O O O Hf Hf Hf O O O O O Hf O Hf O Hf O O O O Hf Hf O O Hf O O O Hf Hf Hf O O O O Hf O O Hf O O Hf Hf O O O O O O O O Hf O Hf O O O O Hf O O O Hf Hf O Hf O O Hf O Po O O O Zr Po O O Po O Zr O O Zr O O O O Zr Po O O O O", "tags": "010111000101001111101011001110110110000000100001010000011011101101010011221212221111212121112222121211121222112221121122122111121112122122211212111111111111111111111111", "positions_angstrom": [[4.548, 9.423, 6.055], [9.85, 3.539, 9.092], [1.286, 8.733, 8.664], [0.552, 2.535, 9.534], [3.139, 2.12, 14.105], [3.546, 0.106, 9.547], [8.358, 1.677, 8.225], [8.595, 7.397, 7.518], [8.01, 4.345, 7.33], [4.315, 6.064, 10.005], [7.079, 8.586, 5.565], [0.093, 1.725, 10.865], [4.397, 6.359, 8.442], [4.321, 5.8, 6.945], [5.483, 8.101, 11.618], [2.934, 9.794, 10.796], [8.915, 8.754, 9.712], [10.458, 6.293, 15.448], [9.474, 6.193, 11.548], [0.946, 1.65, 8.207], [9.375, 7.386, 8.942], [2.76, 8.645, 7.976], [5.948, 1.344, 9.469], [3.135, 3.586, 10.781], [8.089, 6.135, 5.339], [7.242, 4.876, 5.986], [6.804, 8.988, 11.309], [4.321, 1.475, 9.452], [4.124, 8.746, 11.044], [6.336, 0.711, 5.083], [5.582, 6.682, 10.792], [4.354, 4.458, 10.159], [6.229, 2.314, 7.122], [5.28, 7.852, 13.17], [3.347, 8.635, 18.752], [0.662, 1.818, 6.596], [0.393, 9.435, 5.989], [3.767, 2.085, 8.057], [6.037, 2.273, 5.525], [2.039, 2.406, 6.02], [8.977, 3.139, 7.794], [6.831, 1.205, 8.123], [9.799, 1.184, 12.188], [0.237, 0.528, 5.69], [6.647, 10.227, 7.502], [4.456, 2.57, 5.384], [3.451, 2.866, 6.639], [8.422, 8.94, 11.251], [1.895, 8.942, 5.547], [2.157, 5.934, 12.031], [9.952, 2.892, 6.511], [6.951, 3.549, 5.013], [3.434, 4.455, 6.922], [9.718, 8.455, 5.396], [8.378, 7.651, 5.931], [3.901, 2.186, 10.859], [1.838, 3.456, 9.835], [3.227, 8.516, 6.402], [9.006, 10.329, 11.81], [2.793, 6.471, 13.388], [2.589, 0.028, 12.163], [3.613, 6.975, 6.075], [7.45, 4.511, 14.521], [2.878, 6.458, 10.667], [6.135, 9.835, 6.004], [9.038, 6.17, 9.965], [0.512, 7.299, 8.84], [8.813, 4.94, 12.274], [0.296, 9.447, 7.602], [5.799, 5.492, 6.379], [7.314, -0.353, 18.972], [1.52, 9.266, 10.166], [1.27, -0.436, 22.236], [5.104, 8.318, 21.757], [6.329, 6.48, 20.192], [-0.099, -0.432, 23.709], [5.137, 6.733, 18.021], [9.107, 1.314, 23.336], [1.269, 6.564, 22.235], [9.107, 8.312, 23.339], [9.246, 8.842, 15.835], [9.257, 1.53, 17.777], [0.968, -0.42, 19.979], [9.054, 6.67, 19.476], [5.15, 6.567, 23.715], [0.676, 8.158, 15.797], [7.961, -0.436, 23.764], [5.049, 4.938, 19.524], [2.381, 1.314, 21.952], [10.063, 4.945, 19.555], [1.045, 6.702, 20.09], [6.184, 4.302, 17.817], [-0.098, 6.567, 23.709], [7.961, 3.064, 23.763], [3.854, 8.312, 23.34], [6.518, 6.564, 22.241], [3.578, 4.914, 17.958], [10.354, 4.82, 21.752], [2.124, -0.333, 18.11], [7.629, 1.314, 21.953], [6.745, 1.099, 18.482], [1.494, -0.27, 16.196], [9.069, 5.011, 15.789], [1.269, 3.064, 22.235], [7.31, 8.451, 16.065], [7.961, 6.563, 23.766], [5.15, -0.434, 23.714], [7.63, 4.815, 21.952], [1.289, 1.502, 18.315], [5.03, 1.515, 19.693], [7.632, 8.313, 21.953], [5.15, 3.066, 23.715], [3.853, 4.813, 23.341], [1.754, 8.736, 14.17], [0.996, 3.146, 20.121], [3.854, 1.313, 23.342], [7.678, 3.018, 18.287], [5.42, 7.632, 15.66], [10.355, 8.318, 21.752], [5.103, 4.819, 21.758], [6.34, 3.121, 20.048], [-0.099, 3.065, 23.707], [2.709, 3.065, 23.763], [7.585, 6.411, 16.241], [8.818, 10.052, 19.557], [10.29, 1.442, 19.61], [3.845, 0.712, 18.38], [6.519, -0.437, 22.242], [6.118, 9.94, 20.117], [9.003, 3.085, 19.836], [0.79, 8.272, 17.93], [2.709, -0.436, 23.764], [5.091, 7.982, 19.593], [10.354, 1.319, 21.75], [2.383, 8.314, 21.949], [6.05, 1.938, 13.509], [9.106, 4.814, 23.337], [6.518, 3.064, 22.241], [5.103, 1.319, 21.757], [2.284, 3.346, 18.422], [2.56, 2.878, 16.51], [2.708, 6.564, 23.762], [10.189, 8.219, 19.663], [2.382, 4.814, 21.951], [5.403, 1.173, 15.197], [0.575, 6.11, 11.828], [6.889, -0.208, 15.311], [8.983, 4.506, 17.733], [2.522, 6.679, 18.343], [9.18, 1.452, 15.725], [8.721, 2.249, 12.82], [1.083, 4.99, 18.213], [2.6, 3.905, 14.826], [4.468, 4.628, 15.083], [3.735, 7.943, 14.502], [6.942, 8.929, 17.984], [3.723, 6.473, 20.049], [2.1, 0.276, 14.066], [2.57, 4.3, 12.132], [4.066, 10.091, 14.682], [2.623, 7.26, 16.27], [7.461, 2.41, 16.186], [5.621, 5.689, 16.392], [7.254, 3.641, 12.762], [3.832, 3.124, 19.735], [10.076, 3.238, 15.413], [0.255, 0.932, 13.473], [8.966, 7.657, 12.11]]}, "run_times": ["melt and quench of 2 cells with the learned potential PET-MAD, 64 runs (168 atoms): 2,238 to 5,325 s each on 4 vCPUs (AMD EPYC, Intel Xeon).", "r²SCAN relaxation, 127 runs (168 atoms): 553 to 5,381 s each on 16 vCPUs (AMD EPYC, Intel Xeon).", "HSE06 single point, 4 runs (168 atoms): 785 to 1,457 s each on 16 vCPUs (AMD EPYC, Intel Xeon)."]}